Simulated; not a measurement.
{"formula": "K3SrMg2Cl9", "space_group": "P-3m1", "property": "refractive index and optical absorption", "method": {"name": "r²SCAN+rVV10 by independent particles, moved to HSE06's gap, without excitons, local fields, phonons or spin–orbit coupling", "program": "dft", "known_error": "In our tests on 54 crystals with direct gaps over 1.2 eV, it missed the refractive index measured below the gap by 3% on average, while Abbe numbers were about a quarter too high, and absorption near the edge was often only half the measured."}, "notes": ["The onsets rest on HSE06's gap, which is too narrow in such halides, and leave out excitons, which lower a real edge and so take back part of that error. In our tests on five, that gap lay from 1.5 eV under the measured edge of absorption to 0.3 above it.", "The remaining notes are on the crystal's structure and ground state.", "The gap of a halide in r²SCAN+rVV10 is typically 25 to 35% too narrow, by our tests."], "structure": {"cell": {"a": 7.156, "c": 9.301}, "sites": [["K", "1a", 0, 0, 0], ["K", "2d", "1/3", "2/3", 0.2773], ["Sr", "1b", 0, 0, 0.5], ["Mg", "2d", "1/3", "2/3", 0.8435], ["Cl", "3e", 0.5, 0, 0], ["Cl", "6i", 0.1715, 0.8285, 0.695]], "relaxed_in": "r²SCAN+rVV10", "starting_structure": "a calculated one from the Alexandria database"}, "values": {"refractive_index_at_long_wavelengths": 1.62, "electronic_permittivity": 2.63, "refractive_index_at_589_nm": 1.64, "refractive_index_at_589_nm_by_polarisation": {"across c": 1.64, "along c": 1.65}, "birefringence_at_long_wavelengths": 0.01, "birefringence_at_589_nm": 0.011, "abbe_number": 49, "onset_of_direct_absorption_at_1_per_μm_eV": 6.55, "onset_above_band_gap_eV": 0.44, "onset_of_direct_absorption_at_10_per_μm_eV": 7.43, "direct_absorption_at_589_nm_per_μm": 0, "efficiency_of_an_ideal_solar_cell_0.5_μm_thick_by_direct_absorption_percent": 0.0}, "ground_state": {"method": "r²SCAN+rVV10", "program": "dft", "energy_above_hull_meV_per_atom": 66, "magnetic_order": "none"}, "notes_on_the_results": {"notes": ["Every transition is moved up by 0.70 eV, which makes the least direct gap 6.19 eV, as in HSE06. The band gap in HSE06 is 6.11 eV, and without phonons nothing is absorbed between the two.", "The transition across r²SCAN+rVV10's least direct gap, at Γ, is forbidden or nearly so: its Kane energy 2|p|²/m is under 0.01 eV. The first transition at that point whose mean Kane energy is 1 eV or more lies 0.34 eV higher.", "Direct absorption that is under 1 per μm, but can still matter in a thick piece, begins at the least direct gap of 6.19 eV.", "The polarisations' onsets lie close together: their spread, from where one reaches 1 per μm to where all do, is 0.07 eV.", "Up to 13 eV, the mean ε₂, smoothed by 0.1 eV, has peaks of 3.1 at 8.3 eV and 4.6 at 10.0 eV."]}, "run_times": {"this_property": ["HSE06 single point with band energies (15 atoms, 18 k-points, bands at 2 k-points): 22 s on 16 vCPUs (Intel Xeon).", "r²SCAN+rVV10 single point with independent-particle optics (15 atoms, 48 k-points, 139 bands, k·p interpolation between the k-points): 82 s on 4 vCPUs (Intel Xeon).", "r²SCAN+rVV10 single point with independent-particle optics (15 atoms, 48 k-points, 1 k-point for the optics, 47 empty bands): 41 s on 4 vCPUs (Intel Xeon).", "Together these used 14 vCPU-minutes."]}}